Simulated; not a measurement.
{"material": "amorphous La₀.₉Sr₀.₁O₁.₄₅ on Si", "family": "amorphous insulators on silicon, germanium and other cubic channels", "design": {"channel": "Si", "host": "La", "guest": "Sr", "share": 0.1, "nitrogen": 0}, "what": "one cell of amorphous La₀.₉Sr₀.₁O₁.₄₅", "formula": "La34Sr4O55", "method": "Quenched from the melt with the learned potential PET-MAD, which also gave the vibrations, and relaxed with its cell in r²SCAN (our DFT code). The gap with vibrations is from one snapshot, so its difference from the gap at rest is noisy. A gap is at Γ. It passes over one filled level for every 20 anions, and up to as many empty ones that are spread over fewer than ten atoms. The optical permittivity is from r²SCAN in VASP.", "check_against_measurements": {"summary": "This method failed its check, against internal photoemission from one group on 12 channels and photoemission from seven groups on silicon. Between channels, a change in the insulator's conduction edge over the channel's valence edge was 0.68 eV off (root mean square), where 0.5 was allowed and predicting no change gives 0.70. A change of insulator was 0.69 eV off for electrons, against 0.64, and 0.87 for holes, against 0.92. Without silica, both were about twice as far off as predicting no change. Against internal photoemission, the conduction edges of insulators other than silica lay 0.5 eV too low on silicon, on average, and 0.5 eV too high on germanium. Barriers for holes were 0.7 eV too high on average, and Al₂O₃'s and HfO₂'s on silicon 0.9 to 2.3 eV too high. Nine of the alloy channels weren't compared, SiGe among them. The channel's gap, which the barrier for electrons subtracts, is unchecked, as are the density, the permittivity and the bonds.", "properties": {}}, "caveats": ["By our own rule, a cell is partly crystallised if its cations' strongest Bragg peak is over half a perfect crystal's. Glassy ones have 0.15 to 0.4 of it, and some lie between.", "The hybrid's gaps of these glasses can miss those of real films by about 2 eV either way. Silica's is 9.9 eV against a measured 8.9 (Afanas'ev and Stesmans, 2000)."], "quench_ps": 13.8, "partly_crystallised": false, "density_g_cm3": 5.458, "optical_permittivity_zz": 3.728, "gap_ev": {"r2scan": 3.086, "hse06": 4.045, "dielectric_dependent_pbe0": 4.926, "dielectric_dependent_pbe0_with_vibrations": 4.679}, "cations": {"La": {"anions_around": 5.765, "median_bond_angstrom": 2.433}, "Sr": {"anions_around": 5.25, "median_bond_angstrom": 2.541}}, "largest_force_left_ev_angstrom": 0.029, "structure_from_learned_potential": {"lattice_angstrom": [[12.151, 0.0, 0.0], [0.0, 12.151, 0.0], [0.0, 0.0, 12.151]], "sites_fractional": [["O", 0.1592, 0.0706, 0.6993], ["La", 0.5888, 0.5779, 0.7061], ["O", 0.4336, 0.197, 0.9264], ["La", 0.5909, 0.1073, 0.6578], ["O", 0.1333, 0.2786, 0.1238], ["O", 0.8375, 0.4651, 0.0911], ["O", 0.6296, 0.9995, 0.5057], ["La", 0.0408, 0.8671, 0.2906], ["La", 0.3894, 0.5979, 0.4199], ["La", 0.7024, 0.5895, 0.0278], ["O", 0.592, 0.4233, 0.0499], ["O", 0.7214, 0.7753, 0.4014], ["Sr", 0.4092, 0.3243, 0.5943], ["La", 0.6602, 0.3828, 0.4295], ["O", 0.6571, 0.5144, 0.2832], ["O", 0.6684, 0.1904, 0.0022], ["O", 0.173, 0.8816, 0.4272], ["La", 0.9989, 0.3941, 0.0133], ["O", 0.2876, 0.6509, 0.9241], ["La", 0.6248, 0.8612, 0.8176], ["La", 0.2848, 0.0053, 0.567], ["O", 0.6385, 0.0119, 0.2137], ["O", 0.2224, 0.364, 0.6602], ["O", 0.1966, 0.6144, 0.677], ["O", 0.8308, 0.3131, 0.3414], ["La", 0.1051, 0.2425, 0.7576], ["O", 0.7363, 0.0035, 0.7459], ["O", 0.4562, 0.78, 0.36], ["La", 0.5517, 0.1074, 0.366], ["O", 0.9473, 0.0135, 0.9211], ["La", 0.869, 0.6788, 0.7641], ["La", 0.2765, 0.5005, 0.8022], ["La", 0.0531, 0.1006, 0.0794], ["O", 0.1893, 0.7587, 0.2096], ["O", 0.192, 0.1426, 0.9317], ["O", 0.4944, 0.956, 0.9295], ["Sr", 0.2366, 0.2148, 0.2941], ["La", 0.1004, 0.7351, 0.5438], ["O", 0.5049, 0.7136, 0.8375], ["La", 0.5737, 0.3283, 0.8867], ["O", 0.4352, 0.9137, 0.1498], ["O", 0.6954, 0.2519, 0.7577], ["La", 0.0714, 0.9192, 0.7896], ["O", 0.4593, 0.4325, 0.7628], ["O", 0.936, 0.2949, 0.8386], ["La", 0.7528, 0.3047, 0.1534], ["O", 0.4625, 0.4257, 0.4235], ["O", 0.953, 0.5413, 0.6572], ["O", 0.7935, 0.7405, 0.1648], ["La", 0.1379, 0.7273, 0.0185], ["O", 0.1614, 0.3827, 0.8919], ["O", 0.4467, 0.6562, 0.5964], ["O", 0.2409, 0.8774, 0.8874], ["O", 0.0796, 0.5592, 0.083], ["La", 0.9775, 0.234, 0.4023], ["O", 0.3254, 0.5196, 0.2412], ["La", 0.144, 0.5474, 0.2623], ["O", 0.0694, 0.0842, 0.2818], ["O", 0.4377, 0.9124, 0.674], ["O", 0.5607, 0.7042, 0.0958], ["O", 0.9903, 0.6971, 0.3685], ["La", 0.2836, 0.2887, 0.0135], ["Sr", 0.5544, 0.8139, 0.5286], ["O", 0.9845, 0.2976, 0.5871], ["La", 0.8329, 0.3898, 0.6953], ["O", 0.3569, 0.0622, 0.3868], ["La", 0.335, 0.7533, 0.7359], ["La", 0.8669, 0.8588, 0.0201], ["O", 0.1087, 0.3641, 0.3783], ["La", 0.8096, 0.6348, 0.3232], ["O", 0.7536, 0.7549, 0.9138], ["La", 0.519, 0.0873, 0.0788], ["La", 0.6149, 0.8247, 0.2356], ["O", 0.0295, 0.8954, 0.1086], ["O", 0.5757, 0.229, 0.5156], ["La", 0.3187, 0.8853, 0.2919], ["O", 0.9046, 0.2175, 0.0631], ["O", 0.9592, 0.8186, 0.656], ["O", 0.7373, 0.5182, 0.8302], ["O", 0.9882, 0.7661, 0.9002], ["O", 0.7025, 0.4808, 0.5848], ["La", 0.4194, 0.7784, 0.0059], ["O", 0.3944, 0.1396, 0.6694], ["O", 0.3877, 0.2347, 0.167], ["O", 0.7007, 0.7519, 0.6724], ["La", 0.1016, 0.4615, 0.5569], ["La", 0.8146, 0.1477, 0.8826], ["La", 0.4854, 0.4158, 0.2133], ["O", 0.6006, 0.2657, 0.2685], ["Sr", 0.7969, 0.8967, 0.5684], ["O", 0.2021, 0.5928, 0.4426], ["O", 0.2005, 0.8537, 0.651], ["La", 0.3418, 0.0477, 0.8374]]}, "structure_after_r2scan": {"lattice_angstrom": [[12.154, -0.095, 0.38], [-0.095, 12.133, -0.547], [0.38, -0.547, 12.319]], "sites_fractional": [["O", 0.1855, 0.0675, 0.7079], ["La", 0.5901, 0.5713, 0.714], ["O", 0.4366, 0.1934, 0.9455], ["La", 0.6188, 0.0962, 0.6523], ["O", 0.1187, 0.3252, 0.1263], ["O", 0.8168, 0.4869, 0.0806], ["O", 0.6433, 0.9821, 0.4804], ["La", 0.073, 0.9078, 0.2691], ["La", 0.3512, 0.5702, 0.4666], ["La", 0.6731, 0.5927, 0.0125], ["O", 0.5403, 0.449, 0.0474], ["O", 0.7155, 0.7482, 0.3615], ["Sr", 0.4137, 0.295, 0.5927], ["La", 0.6677, 0.3975, 0.4406], ["O", 0.6745, 0.4891, 0.275], ["O", 0.6648, 0.2204, 0.0116], ["O", 0.2091, 0.9068, 0.4012], ["La", 0.9926, 0.4063, 0.0087], ["O", 0.2559, 0.6483, 0.9209], ["La", 0.6128, 0.8587, 0.8154], ["La", 0.3135, 0.9981, 0.5713], ["O", 0.7002, 0.9746, 0.0925], ["O", 0.2219, 0.351, 0.6581], ["O", 0.2339, 0.588, 0.643], ["O", 0.8358, 0.3261, 0.3416], ["La", 0.1064, 0.2388, 0.7558], ["O", 0.722, 0.0071, 0.7791], ["O", 0.3964, 0.7479, 0.4253], ["La", 0.5492, 0.1151, 0.3809], ["O", 0.9562, 0.0254, 0.9136], ["La", 0.8673, 0.6865, 0.7424], ["La", 0.2825, 0.4926, 0.7956], ["La", 0.0454, 0.1135, 0.0708], ["O", 0.2254, 0.8059, 0.1509], ["O", 0.1964, 0.1445, 0.9521], ["O", 0.4712, 0.9498, 0.9537], ["Sr", 0.2497, 0.1962, 0.3207], ["La", 0.1049, 0.7644, 0.5036], ["O", 0.4876, 0.7041, 0.8462], ["La", 0.5675, 0.3302, 0.8872], ["O", 0.4837, 0.9784, 0.2464], ["O", 0.7036, 0.2397, 0.7659], ["La", 0.0794, 0.9138, 0.7851], ["O", 0.4593, 0.4225, 0.7625], ["O", 0.9367, 0.2959, 0.8428], ["La", 0.7532, 0.3218, 0.1629], ["O", 0.4689, 0.4175, 0.4322], ["O", 0.9615, 0.5243, 0.6966], ["O", 0.7767, 0.7333, 0.1278], ["La", 0.1032, 0.7224, 0.0186], ["O", 0.1673, 0.3801, 0.8945], ["O", 0.4649, 0.6358, 0.6051], ["O", 0.2411, 0.8753, 0.8733], ["O", 0.0409, 0.5775, 0.1297], ["La", 0.9673, 0.2313, 0.4041], ["O", 0.3217, 0.5064, 0.268], ["La", 0.1394, 0.4856, 0.2603], ["O", 0.0676, 0.1018, 0.2734], ["O", 0.4565, 0.897, 0.6837], ["O", 0.5078, 0.7451, 0.1371], ["O", 0.9682, 0.8033, 0.3817], ["La", 0.2849, 0.2982, 0.0262], ["Sr", 0.5621, 0.7865, 0.519], ["O", 0.9798, 0.2836, 0.592], ["La", 0.83, 0.3773, 0.7087], ["O", 0.3679, 0.1362, 0.4538], ["La", 0.3335, 0.7486, 0.7263], ["La", 0.8476, 0.8723, 0.0026], ["O", 0.115, 0.343, 0.3901], ["La", 0.8238, 0.623, 0.255], ["O", 0.7379, 0.7429, 0.8938], ["La", 0.5316, 0.1016, 0.0847], ["La", 0.6417, 0.8516, 0.2221], ["O", 0.0085, 0.901, 0.0984], ["O", 0.6107, 0.235, 0.5254], ["La", 0.3581, 0.8307, 0.2804], ["O", 0.9056, 0.2361, 0.0631], ["O", 0.9648, 0.8135, 0.6393], ["O", 0.6998, 0.4879, 0.8438], ["O", 0.9851, 0.7668, 0.8792], ["O", 0.728, 0.4844, 0.5969], ["La", 0.3879, 0.7804, 0.0009], ["O", 0.4329, 0.1291, 0.6891], ["O", 0.3744, 0.2426, 0.1759], ["O", 0.7, 0.7514, 0.6576], ["La", 0.097, 0.456, 0.5707], ["La", 0.8095, 0.1494, 0.893], ["La", 0.483, 0.4089, 0.2286], ["O", 0.6002, 0.2391, 0.2543], ["Sr", 0.8134, 0.8517, 0.5108], ["O", 0.1378, 0.5838, 0.4325], ["O", 0.2114, 0.8461, 0.6357], ["La", 0.3492, 0.0466, 0.8474]]}, "run_times": ["r²SCAN and HSE06 on the channel's crystal in our DFT code (8 atoms): 26 s on 16 vCPUs (Intel Xeon).", "melt, quench and vibrations of the glass with PET-MAD, 6 runs (93 atoms): 1,514 to 1,642 s each on 4 vCPUs (AMD EPYC).", "r²SCAN relaxation of the glass in our DFT code, 6 runs (93 atoms): 165 to 1,077 s each on 16 vCPUs (AMD EPYC, Intel Xeon).", "levels of the glass in our DFT code, once with HSE06 and twice with dielectric-dependent PBE0, 6 runs (93 atoms): 235 to 712 s each on 16 vCPUs (AMD EPYC, Intel Xeon).", "melt and quench of the insulator on the channel with PET-MAD, 10 runs (202 atoms): 482 to 1,127 s each on 16 vCPUs (AMD EPYC, Intel Xeon).", "r²SCAN relaxation of the stack in our DFT code, 10 runs (202 atoms): 127 to 354 s each on 16 vCPUs (AMD EPYC, Intel Xeon)."]}